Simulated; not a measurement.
{"formula": "Rb2AmBr6", "space_group": "C2/m", "property": "effective masses", "method": {"name": "r²SCAN+rVV10 without spin–orbit coupling or phonons, as the bare bands' conductivity masses, averaged over each edge's carriers at 300 K", "program": "The DFT code and BoltzTraP2 26.3.1", "known_error": "We have no test on magnets or on bands as narrow as its electrons', whose masses depend strongly on the functional, and whose real carriers often hop as small polarons."}, "notes": ["A carrier's mass is the harmonic mean over directions.", "The distance to the next band is the least at one k-point, among the states within 0.1 eV of the edge.", "A density-of-states mass is that of one band with both spins which would hold as many carriers.", "The moments are held in their order, which a real crystal may have lost at 300 K. Another order, even of nearly the same energy, can halve or double a heavy mass.", "In reality an actinide's 5f bands are much changed by spin–orbit coupling and by correlation, which are left out, so the figures for any edge that is made of them are only a rough guide.", "Coordinates of k are in the reciprocal axes of the conventional cell.", "The remaining notes are on the crystal's structure and ground state.", "Nearly all the compounds of Am from which the hull is built are copies of like elements' compounds, so a missing competing phase is likelier than usual.", "A partly filled 5f shell has several states in r²SCAN, and a calculation can end in one that is up to 0.1 eV per atom above the lowest, with another gap and another ranking of the magnetic orders. An order of the 5f electrons can distort a crystal far more here than it really does: in our tests it strained a cubic one by 3.5%. In our tests against measurement, r²SCAN bound trivalent americium too weakly, by about 0.8 eV for each Am atom, and tetravalent by 0.4. So it can make americium divalent where it really isn't.", "r²SCAN puts the filled 5f levels of americium too high and the empty ones too low, so the real gap may be much wider than r²SCAN's, as it was by 1.5 to 2 eV in our tests of three dioxides.", "r²SCAN+rVV10 can choose the wrong magnetic order, or give one to a crystal that really has none."], "caution": "Some of these results are doubtful; see the notes after them.", "values": {"electron_mass_mₑ": 3.1, "electron_masses_by_direction_mₑ": {"along b": 1.5, "at 9° from the normal to the bc plane": 3.9, "at 9° from c": 20}, "electron_density_of_states_mass_mₑ": 3.4, "effective_density_of_conduction_states_at_300_K_per_cm3": 1.5e+20, "conduction_bottom_at": "near k = (0, 0.55, 0)", "distance_to_the_next_conduction_band_of_its_spin_eV": 0.05, "distance_to_the_conduction_bottom_of_the_other_spin_eV": 2.55, "hole_mass_mₑ": 1.9, "hole_masses_by_direction_mₑ": {"at 5° from [101]": 0.95, "at 29° from c": 2.9, "along b": 5.4}, "hole_density_of_states_mass_mₑ": 1.7, "effective_density_of_valence_states_at_300_K_per_cm3": 5.5e+19, "valence_top_at": "Γ", "distance_to_the_next_valence_band_of_its_spin_eV": 0.2, "distance_to_the_valence_top_of_the_other_spin_eV": 0.37}, "structure": {"cell": {"a": 13.189, "b": 7.568, "c": 6.214, "beta": 92.43}, "sites": [["Rb", "4i", 0.3303, 0, 0.7553], ["Am", "2a", 0, 0, 0], ["Br", "4i", 0.175, 0, 0.2673], ["Br", "8j", 0.0865, 0.2594, 0.7616]], "relaxed_in": "r²SCAN+rVV10", "starting_structure": "a guess, made by putting other elements into a structure that a learned potential had relaxed, and scaling its cell"}, "ground_state": {"method": "r²SCAN+rVV10", "program": "dft", "energy_above_hull_meV_per_atom": 49, "magnetic_order": "ferromagnetic", "kind_of_order_is_decided_in_this_method": false}, "notes_on_the_results": {"notes": ["The gap of these bands, 0.23 eV, is well under HSE06's, 1.05, so their edges may be other states than the real ones, or have other shapes.", "The remaining notes are on the crystal's structure and ground state.", "The crystal's relaxation began in space group P-3m1 with 9 atoms in the primitive cell, and didn't keep that symmetry.", "Another structure of this formula, one built by analogy with a form of Rb₂CeBr₆, in space group P2_1/c, lies 12 meV per atom below the crystal.", "The ground state's moments on americium are the spins alone, without the orbital moments that spin–orbit coupling brings. The real moments on americium, and their order, may be quite different, or they may vanish.", "The magnetic order is undecided, since the lowest states are too close to rank with confidence.", "The gap depends on the order: in r²SCAN+rVV10 and on the same k-points, another state, with opposed spins and no net moment, has a gap that is 0.11 eV wider."]}, "run_times": {"this_property": ["r²SCAN+rVV10 single point with band energies, 5 runs (9 atoms, 120 k-points, spin-polarised): from 32 s (bands at 320 k-points) to 63 s (bands at 265 k-points) on 16 vCPUs, summing to 4.3 min.", "BoltzTraP2, band interpolation and Boltzmann transport (9 atoms, 8 bands, 574 irreducible k-points): 5 s on 4 vCPUs (AMD EPYC).", "Together these used 69 vCPU-minutes."]}}